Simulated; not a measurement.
{"material": "amorphous Al₀.₉Si₀.₁O₁.₅₅ on GaN", "family": "amorphous insulators on GaN and silicon carbide", "design": {"channel": "GaN", "host": "Al", "guest": "Si", "share": 0.1, "nitrogen": 0}, "what": "one periodic stack of amorphous Al₀.₉Si₀.₁O₁.₅₅ and GaN(0001), with two interfaces", "formula": "Al46Ga120H18N120O88Si5", "method": "Quenched from the melt with the learned potential PET-MAD, and partly relaxed in r²SCAN with the channel's inner planes held. The barriers use this stack's line-up, HSE06 edges for the channel, and dielectric-dependent PBE0 edges for the vibrating glass. The channel is two mirrored halves, whose backs are capped with hydrogen and face each other across a gap.", "check_against_measurements": {"summary": "Barriers for holes were compared with 18 photoemission values from three groups, mostly of simple oxides on GaN. A change of insulator within one group's values was 0.63 eV off, against 1.03 eV for predicting no change, but among the metal oxides alone it was hardly better than predicting no change. Barriers for electrons failed the same check (1.6 eV off, no better than no change), and oxynitrides, the interface's own dipole and the other properties are unchecked.", "properties": {"barrier for holes": {"bar": "missed, with an error in a change of 0.63 eV, where 0.5 was allowed and predicting no change gives 1.03", "least_change_taken_as_resolved": "0.65 eV"}}, "failed": {"barrier for electrons": "an error in a change of 1.63 eV, against a bar of 0.50 and 1.60 for predicting no change"}}, "caveats": ["The hybrid's gaps of these glasses can miss those of real films by about 2 eV either way. Silica's is 9.9 eV against a measured 8.9 (Afanas'ev and Stesmans, 2000), and MgO's barriers on GaN are 2.3 eV for holes and 0.1 for electrons, against a measured 1.2 and 2.8 (Supardan and colleagues, 2019)."], "caution": "Some of these results are doubtful; see the notes after them.", "against_photoemission": "This very pair wasn't compared. In the check's Al₂O₃ on GaN, the insulator's conduction edge over the channel's valence edge is 0.13 eV above the median of 3 series of measurements (whose values span 0.8 eV), and the barrier for holes is within 0.1 eV of the median of 2 series of measurements (whose values span 0.8 eV). This design may miss by another amount.", "quench_ps": 13.8, "barriers_ev": {"electrons": 2.372, "holes": 1.978}, "r2scan_gap_at_one_k_point_ev": 2.059, "largest_force_left_ev_angstrom": 0.091, "structure_from_learned_potential": {"lattice_angstrom": [[9.567, 5.524, 0.0], [-9.567, 5.524, 0.0], [0.0, 0.0, 45.587]], "sites_fractional": [["Ga", 0.9921, 0.4968, 0.6166], ["Ga", 0.1662, 0.8341, 0.6116], ["Ga", 0.0022, 0.0056, 0.6119], ["Ga", 0.1674, 0.3278, 0.618], ["Ga", 0.332, 0.6686, 0.6161], ["Ga", 0.3383, 0.1704, 0.6159], ["Ga", 0.501, 0.5017, 0.6151], ["Ga", 0.6678, 0.8325, 0.6169], ["Ga", 0.4993, 0.0001, 0.6154], ["Ga", 0.6633, 0.3303, 0.6155], ["Ga", 0.8352, 0.6723, 0.6133], ["Ga", 0.8262, 0.1584, 0.6174], ["N", 0.1611, 0.6613, 0.6014], ["N", 0.3339, 0.0015, 0.6009], ["N", 0.1723, 0.1687, 0.6005], ["N", 0.3298, 0.5, 0.6029], ["N", 0.5018, 0.8343, 0.6023], ["N", 0.5022, 0.3365, 0.6008], ["N", 0.6664, 0.6666, 0.6008], ["N", 0.8304, 0.9973, 0.6005], ["N", 0.6638, 0.1651, 0.6012], ["N", 0.8293, 0.4996, 0.6017], ["N", 0.0024, 0.8375, 0.5994], ["N", 0.998, 0.3306, 0.6048], ["Ga", 0.1658, 0.6648, 0.5584], ["Ga", 0.3342, 0.0013, 0.5582], ["Ga", 0.1683, 0.1676, 0.5582], ["Ga", 0.3324, 0.4997, 0.5594], ["Ga", 0.501, 0.8338, 0.559], ["Ga", 0.5006, 0.3339, 0.5584], ["Ga", 0.6663, 0.6668, 0.5583], ["Ga", 0.8318, 0.9994, 0.5584], ["Ga", 0.6664, 0.1663, 0.5587], ["Ga", 0.8325, 0.4994, 0.5586], ["Ga", 0.0002, 0.8341, 0.5572], ["Ga", 0.9999, 0.3325, 0.56], ["N", 0.0, 0.5, 0.5445], ["N", 0.1667, 0.8333, 0.5445], ["N", 0.0, 0.0, 0.5445], ["N", 0.1667, 0.3333, 0.5445], ["N", 0.3333, 0.6667, 0.5445], ["N", 0.3333, 0.1667, 0.5445], ["N", 0.5, 0.5, 0.5445], ["N", 0.6667, 0.8333, 0.5445], ["N", 0.5, 0.0, 0.5445], ["N", 0.6667, 0.3333, 0.5445], ["N", 0.8333, 0.6667, 0.5445], ["N", 0.8333, 0.1667, 0.5445], ["Ga", 0.0, 0.5, 0.5015], ["Ga", 0.1667, 0.8333, 0.5015], ["Ga", 0.0, 0.0, 0.5015], ["Ga", 0.1667, 0.3333, 0.5015], ["Ga", 0.3333, 0.6667, 0.5015], ["Ga", 0.3333, 0.1667, 0.5015], ["Ga", 0.5, 0.5, 0.5015], ["Ga", 0.6667, 0.8333, 0.5015], ["Ga", 0.5, 0.0, 0.5015], ["Ga", 0.6667, 0.3333, 0.5015], ["Ga", 0.8333, 0.6667, 0.5015], ["Ga", 0.8333, 0.1667, 0.5015], ["N", 0.1667, 0.6667, 0.4875], ["N", 0.3333, 1.0, 0.4875], ["N", 0.1667, 0.1667, 0.4875], ["N", 0.3333, 0.5, 0.4875], ["N", 0.5, 0.8333, 0.4875], ["N", 0.5, 0.3333, 0.4875], ["N", 0.6667, 0.6667, 0.4875], ["N", 0.8333, 1.0, 0.4875], ["N", 0.6667, 0.1667, 0.4875], ["N", 0.8333, 0.5, 0.4875], ["N", 0.0, 0.8333, 0.4875], ["N", 1.0, 0.3333, 0.4875], ["Ga", 0.1667, 0.6667, 0.4446], ["Ga", 0.3333, 1.0, 0.4446], ["Ga", 0.1667, 0.1667, 0.4446], ["Ga", 0.3333, 0.5, 0.4446], ["Ga", 0.5, 0.8333, 0.4446], ["Ga", 0.5, 0.3333, 0.4446], ["Ga", 0.6667, 0.6667, 0.4446], ["Ga", 0.8333, 1.0, 0.4446], ["Ga", 0.6667, 0.1667, 0.4446], ["Ga", 0.8333, 0.5, 0.4446], ["Ga", 0.0, 0.8333, 0.4446], ["Ga", 1.0, 0.3333, 0.4446], ["N", 0.0, 0.5, 0.4305], ["N", 0.1667, 0.8333, 0.4305], ["N", 0.0, 0.0, 0.4305], ["N", 0.1667, 0.3333, 0.4305], ["N", 0.3333, 0.6667, 0.4305], ["N", 0.3333, 0.1667, 0.4305], ["N", 0.5, 0.5, 0.4305], ["N", 0.6667, 0.8333, 0.4305], ["N", 0.5, 0.0, 0.4305], ["N", 0.6667, 0.3333, 0.4305], ["N", 0.8333, 0.6667, 0.4305], ["N", 0.8333, 0.1667, 0.4305], ["Ga", 0.0, 0.5, 0.3876], ["Ga", 0.1667, 0.8333, 0.3876], ["Ga", 0.0, 0.0, 0.3876], ["Ga", 0.1667, 0.3333, 0.3876], ["Ga", 0.3333, 0.6667, 0.3876], ["Ga", 0.3333, 0.1667, 0.3876], ["Ga", 0.5, 0.5, 0.3876], ["Ga", 0.6667, 0.8333, 0.3876], ["Ga", 0.5, 0.0, 0.3876], ["Ga", 0.6667, 0.3333, 0.3876], ["Ga", 0.8333, 0.6667, 0.3876], ["Ga", 0.8333, 0.1667, 0.3876], ["N", 0.1667, 0.6667, 0.3735], ["N", 0.3333, 1.0, 0.3735], ["N", 0.1667, 0.1667, 0.3735], ["N", 0.3333, 0.5, 0.3735], ["N", 0.5, 0.8333, 0.3735], ["N", 0.5, 0.3333, 0.3735], ["N", 0.6667, 0.6667, 0.3735], ["N", 0.8333, 1.0, 0.3735], ["N", 0.6667, 0.1667, 0.3735], ["N", 0.8333, 0.5, 0.3735], ["N", 0.0, 0.8333, 0.3735], ["N", 1.0, 0.3333, 0.3735], ["H", 0.3333, 1.0, 0.3512], ["H", 0.1667, 0.1667, 0.3512], ["H", 0.3333, 0.5, 0.3512], ["H", 0.5, 0.8333, 0.3512], ["H", 0.6667, 0.6667, 0.3512], ["H", 0.6667, 0.1667, 0.3512], ["H", 0.8333, 0.5, 0.3512], ["H", 0.0, 0.8333, 0.3512], ["H", 1.0, 0.3333, 0.3512], ["Ga", 0.9978, 0.4992, 0.0006], ["Ga", 0.1711, 0.8353, 0.9987], ["Ga", 0.0017, 0.9985, 0.0002], ["Ga", 0.1663, 0.3407, 0.9977], ["Ga", 0.3368, 0.6704, 0.9988], ["Ga", 0.3372, 0.1686, 0.0006], ["Ga", 0.5003, 0.4999, 0.0011], ["Ga", 0.671, 0.8371, 0.9986], ["Ga", 0.4991, 0.0001, 0.9998], ["Ga", 0.6641, 0.3338, 0.0021], ["Ga", 0.8368, 0.671, 0.0023], ["Ga", 0.8274, 0.1678, 0.0031], ["N", 0.1672, 0.6646, 0.0133], ["N", 0.3337, 0.0009, 0.0145], ["N", 0.1684, 0.1729, 0.012], ["N", 0.333, 0.5028, 0.013], ["N", 0.5034, 0.8331, 0.0138], ["N", 0.5008, 0.336, 0.0162], ["N", 0.6673, 0.67, 0.0136], ["N", 0.8349, 0.0022, 0.0143], ["N", 0.6599, 0.1667, 0.0155], ["N", 0.8322, 0.5009, 0.0149], ["N", 0.0056, 0.8331, 0.015], ["N", 0.9994, 0.3334, 0.0144], ["Ga", 0.1671, 0.6668, 0.0563], ["Ga", 0.3334, 0.9999, 0.0568], ["Ga", 0.1671, 0.1681, 0.056], ["Ga", 0.3327, 0.5004, 0.0564], ["Ga", 0.5006, 0.833, 0.0565], ["Ga", 0.5, 0.3335, 0.0578], ["Ga", 0.6665, 0.6675, 0.0568], ["Ga", 0.8334, 0.9995, 0.0569], ["Ga", 0.6648, 0.1662, 0.0578], ["Ga", 0.8333, 0.5, 0.0574], ["Ga", 0.0018, 0.8335, 0.0572], ["Ga", 0.0008, 0.3337, 0.0571], ["N", 0.0, 0.5, 0.071], ["N", 0.1667, 0.8333, 0.071], ["N", 0.0, 0.0, 0.071], ["N", 0.1667, 0.3333, 0.071], ["N", 0.3333, 0.6667, 0.071], ["N", 0.3333, 0.1667, 0.071], ["N", 0.5, 0.5, 0.071], ["N", 0.6667, 0.8333, 0.071], ["N", 0.5, 0.0, 0.071], ["N", 0.6667, 0.3333, 0.071], ["N", 0.8333, 0.6667, 0.071], ["N", 0.8333, 0.1667, 0.071], ["Ga", 0.0, 0.5, 0.1139], ["Ga", 0.1667, 0.8333, 0.1139], ["Ga", 0.0, 0.0, 0.1139], ["Ga", 0.1667, 0.3333, 0.1139], ["Ga", 0.3333, 0.6667, 0.1139], ["Ga", 0.3333, 0.1667, 0.1139], ["Ga", 0.5, 0.5, 0.1139], ["Ga", 0.6667, 0.8333, 0.1139], ["Ga", 0.5, 0.0, 0.1139], ["Ga", 0.6667, 0.3333, 0.1139], ["Ga", 0.8333, 0.6667, 0.1139], ["Ga", 0.8333, 0.1667, 0.1139], ["N", 0.1667, 0.6667, 0.128], ["N", 0.3333, 1.0, 0.128], ["N", 0.1667, 0.1667, 0.128], ["N", 0.3333, 0.5, 0.128], ["N", 0.5, 0.8333, 0.128], ["N", 0.5, 0.3333, 0.128], ["N", 0.6667, 0.6667, 0.128], ["N", 0.8333, 1.0, 0.128], ["N", 0.6667, 0.1667, 0.128], ["N", 0.8333, 0.5, 0.128], ["N", 0.0, 0.8333, 0.128], ["N", 1.0, 0.3333, 0.128], ["Ga", 0.1667, 0.6667, 0.1709], ["Ga", 0.3333, 1.0, 0.1709], ["Ga", 0.1667, 0.1667, 0.1709], ["Ga", 0.3333, 0.5, 0.1709], ["Ga", 0.5, 0.8333, 0.1709], ["Ga", 0.5, 0.3333, 0.1709], ["Ga", 0.6667, 0.6667, 0.1709], ["Ga", 0.8333, 1.0, 0.1709], ["Ga", 0.6667, 0.1667, 0.1709], ["Ga", 0.8333, 0.5, 0.1709], ["Ga", 0.0, 0.8333, 0.1709], ["Ga", 1.0, 0.3333, 0.1709], ["N", 0.0, 0.5, 0.185], ["N", 0.1667, 0.8333, 0.185], ["N", 0.0, 0.0, 0.185], ["N", 0.1667, 0.3333, 0.185], ["N", 0.3333, 0.6667, 0.185], ["N", 0.3333, 0.1667, 0.185], ["N", 0.5, 0.5, 0.185], ["N", 0.6667, 0.8333, 0.185], ["N", 0.5, 0.0, 0.185], ["N", 0.6667, 0.3333, 0.185], ["N", 0.8333, 0.6667, 0.185], ["N", 0.8333, 0.1667, 0.185], ["Ga", 0.0, 0.5, 0.2279], ["Ga", 0.1667, 0.8333, 0.2279], ["Ga", 0.0, 0.0, 0.2279], ["Ga", 0.1667, 0.3333, 0.2279], ["Ga", 0.3333, 0.6667, 0.2279], ["Ga", 0.3333, 0.1667, 0.2279], ["Ga", 0.5, 0.5, 0.2279], ["Ga", 0.6667, 0.8333, 0.2279], ["Ga", 0.5, 0.0, 0.2279], ["Ga", 0.6667, 0.3333, 0.2279], ["Ga", 0.8333, 0.6667, 0.2279], ["Ga", 0.8333, 0.1667, 0.2279], ["N", 0.1667, 0.6667, 0.2419], ["N", 0.3333, 1.0, 0.2419], ["N", 0.1667, 0.1667, 0.2419], ["N", 0.3333, 0.5, 0.2419], ["N", 0.5, 0.8333, 0.2419], ["N", 0.5, 0.3333, 0.2419], ["N", 0.6667, 0.6667, 0.2419], ["N", 0.8333, 1.0, 0.2419], ["N", 0.6667, 0.1667, 0.2419], ["N", 0.8333, 0.5, 0.2419], ["N", 0.0, 0.8333, 0.2419], ["N", 1.0, 0.3333, 0.2419], ["H", 0.3333, 1.0, 0.2643], ["H", 0.1667, 0.1667, 0.2643], ["H", 0.3333, 0.5, 0.2643], ["H", 0.5, 0.8333, 0.2643], ["H", 0.6667, 0.6667, 0.2643], ["H", 0.6667, 0.1667, 0.2643], ["H", 0.8333, 0.5, 0.2643], ["H", 0.0, 0.8333, 0.2643], ["H", 1.0, 0.3333, 0.2643], ["O", 0.9977, 0.6977, 0.7067], ["O", 0.2935, 0.9652, 0.8543], ["Al", 0.7436, 0.028, 0.9411], ["O", 0.34, 0.626, 0.7574], ["Al", 0.94, 0.3007, 0.8745], ["Al", 0.1531, 0.8226, 0.7264], ["O", 0.8437, 0.5347, 0.9095], ["O", 0.99, 0.0158, 0.6522], ["O", 0.6681, 0.0072, 0.9083], ["O", 0.8384, 0.6919, 0.8614], ["Al", 0.3562, 0.3335, 0.6758], ["Al", 0.2509, 0.5294, 0.9327], ["Al", 0.8494, 0.8449, 0.6725], ["O", 0.973, 0.9607, 0.7002], ["O", 0.4822, 0.4668, 0.9616], ["Al", 0.0366, 0.6248, 0.7804], ["O", 0.257, 0.7057, 0.853], ["Al", 0.7239, 0.5471, 0.8844], ["Al", 0.0422, 0.0294, 0.7918], ["Al", 0.0968, 0.596, 0.835], ["O", 0.3789, 0.8872, 0.8003], ["Al", 0.0307, 0.0473, 0.9304], ["O", 0.3358, 0.2357, 0.8642], ["Al", 0.7397, 0.7016, 0.7712], ["Al", 0.0379, 0.3583, 0.7156], ["Al", 0.2033, 0.4761, 0.7771], ["O", 0.9642, 0.1251, 0.8084], ["Al", 0.8743, 0.9219, 0.734], ["O", 0.4469, 0.9907, 0.6568], ["O", 0.3838, 0.2819, 0.7549], ["O", 0.7444, 0.7129, 0.7003], ["O", 0.6575, 0.5453, 0.7502], ["Si", 0.4999, 0.3384, 0.9488], ["Al", 0.7981, 0.7751, 0.9392], ["O", 0.8296, 0.6583, 0.9611], ["O", 0.6155, 0.2659, 0.7542], ["O", 0.0481, 0.9819, 0.8564], ["O", 0.3397, 0.7132, 0.6553], ["Al", 0.5046, 0.3259, 0.8495], ["O", 0.3635, 0.8756, 0.9108], ["O", 0.2192, 0.1108, 0.8075], ["O", 0.0743, 0.7492, 0.8863], ["O", 0.6212, 0.1201, 0.7024], ["Al", 0.4285, 0.7393, 0.8463], ["O", 0.46, 0.2298, 0.7073], ["O", 0.0365, 0.2257, 0.866], ["Al", 0.8158, 0.6245, 0.724], ["Al", 0.3191, 0.2925, 0.9008], ["Al", 0.7779, 0.3448, 0.7724], ["O", 0.6805, 0.7956, 0.6562], ["Si", 0.3202, 0.8362, 0.6689], ["O", 0.5082, 0.9277, 0.7478], ["O", 0.4345, 0.4685, 0.7066], ["O", 0.7104, 0.8586, 0.9573], ["Al", 0.0096, 0.5501, 0.8982], ["Al", 0.2543, 0.8221, 0.8811], ["O", 0.1255, 0.5474, 0.7996], ["Al", 0.9752, 0.834, 0.8805], ["O", 0.3854, 0.2016, 0.6553], ["Al", 0.7923, 0.1343, 0.692], ["O", 0.5003, 0.7229, 0.7062], ["O", 0.8866, 0.7243, 0.6527], ["O", 0.7844, 0.9375, 0.8565], ["O", 0.5375, 0.1801, 0.8337], ["Al", 0.3347, 0.2837, 0.7913], ["O", 0.0017, 0.6675, 0.8163], ["O", 0.7811, 0.1814, 0.7636], ["O", 0.8715, 0.3239, 0.7038], ["O", 0.389, 0.1893, 0.9623], ["O", 0.2037, 0.9861, 0.7396], ["Al", 0.5136, 0.1639, 0.6765], ["O", 0.9871, 0.1972, 0.6964], ["O", 0.9883, 0.0658, 0.7572], ["O", 0.6843, 0.392, 0.8607], ["O", 0.1417, 0.3847, 0.9575], ["O", 0.216, 0.1884, 0.6995], ["O", 0.9328, 0.1297, 0.933], ["O", 0.9346, 0.8624, 0.8023], ["O", 0.6582, 0.368, 0.9599], ["O", 0.6998, 0.8254, 0.7578], ["Al", 0.0083, 0.6881, 0.669], ["O", 0.1737, 0.6, 0.9115], ["O", 0.7748, 0.2033, 0.8576], ["Al", 0.9559, 0.3006, 0.9443], ["O", 0.2894, 0.8395, 0.7027], ["O", 0.951, 0.5152, 0.6576], ["O", 0.052, 0.3493, 0.7552], ["O", 0.1752, 0.742, 0.758], ["O", 0.5243, 0.925, 0.8492], ["O", 0.5029, 0.9624, 0.9606], ["O", 0.493, 0.3407, 0.9133], ["Al", 0.355, 0.5691, 0.72], ["Si", 0.3566, 0.8451, 0.9452], ["Al", 0.4348, 0.992, 0.8306], ["O", 0.7934, 0.1805, 0.964], ["O", 0.9399, 0.3601, 0.9099], ["Al", 0.3549, 0.7992, 0.768], ["O", 0.3432, 0.47, 0.9081], ["O", 0.479, 0.3805, 0.8147], ["O", 0.7583, 0.9883, 0.7158], ["Al", 0.6033, 0.8545, 0.7311], ["O", 0.9474, 0.4644, 0.9612], ["O", 0.7214, 0.4601, 0.7055], ["Al", 0.6475, 0.93, 0.8756], ["O", 0.9207, 0.8818, 0.9116], ["O", 0.1854, 0.2838, 0.6567], ["O", 0.7776, 0.1103, 0.6546], ["O", 0.7066, 0.6353, 0.8077], ["Si", 0.0679, 0.1241, 0.6812], ["O", 0.1898, 0.1471, 0.9156], ["O", 0.4915, 0.4981, 0.6555], ["Al", 0.8015, 0.4, 0.6813], ["Al", 0.223, 0.0741, 0.8466], ["Al", 0.9437, 0.0717, 0.8469], ["Al", 0.8759, 0.7187, 0.8239], ["Al", 0.5749, 0.6399, 0.6828], ["O", 0.2196, 0.8343, 0.9605], ["O", 0.7875, 0.3528, 0.8103], ["O", 0.1703, 0.8157, 0.6535], ["Al", 0.6184, 0.1145, 0.7414], ["O", 0.2394, 0.3633, 0.7938], ["O", 0.6641, 0.2993, 0.6563], ["O", 0.5502, 0.5121, 0.8638], ["O", 0.3494, 0.6867, 0.9559], ["O", 0.6738, 0.6414, 0.9121], ["Al", 0.9389, 0.1834, 0.7732], ["O", 0.515, 0.7371, 0.8793], ["O", 0.9925, 0.9495, 0.9625], ["Si", 0.7105, 0.2812, 0.8401], ["O", 0.8925, 0.5136, 0.7598], ["O", 0.8943, 0.7743, 0.7484], ["O", 0.448, 0.6403, 0.8202], ["Al", 0.5134, 0.5953, 0.8951], ["Al", 0.5416, 0.5584, 0.8247], ["Al", 0.8231, 0.5048, 0.9474], ["O", 0.9932, 0.4773, 0.8614], ["Al", 0.2995, 0.1518, 0.7279], ["Al", 0.5608, 0.3759, 0.7335], ["O", 0.1912, 0.499, 0.7062]]}, "structure_after_r2scan": {"lattice_angstrom": [[9.567, 5.524, 0.0], [-9.567, 5.524, 0.0], [0.0, 0.0, 45.587]], "sites_fractional": [["Ga", 0.9949, 0.4975, 0.6167], ["Ga", 0.1685, 0.8349, 0.6118], ["Ga", 0.0045, 0.0059, 0.612], ["Ga", 0.1699, 0.3283, 0.6181], ["Ga", 0.334, 0.6689, 0.616], ["Ga", 0.34, 0.1703, 0.616], ["Ga", 0.5033, 0.502, 0.6152], ["Ga", 0.67, 0.8333, 0.6171], ["Ga", 0.502, 0.0005, 0.6155], ["Ga", 0.6655, 0.3311, 0.6156], ["Ga", 0.8369, 0.6723, 0.6135], ["Ga", 0.8282, 0.1591, 0.6172], ["N", 0.163, 0.6622, 0.6014], ["N", 0.3363, 0.0018, 0.601], ["N", 0.1742, 0.1692, 0.6005], ["N", 0.3322, 0.5004, 0.6029], ["N", 0.5039, 0.8348, 0.6022], ["N", 0.5039, 0.3366, 0.6009], ["N", 0.6685, 0.6673, 0.6009], ["N", 0.8328, 0.9977, 0.6005], ["N", 0.6655, 0.1659, 0.6012], ["N", 0.8318, 0.5002, 0.6017], ["N", 0.0043, 0.8376, 0.5995], ["N", 0.0006, 0.3313, 0.6047], ["Ga", 0.166, 0.6649, 0.5585], ["Ga", 0.3344, 0.0014, 0.5583], ["Ga", 0.1685, 0.1677, 0.5583], ["Ga", 0.3325, 0.4996, 0.5594], ["Ga", 0.5012, 0.834, 0.5591], ["Ga", 0.5008, 0.334, 0.5586], ["Ga", 0.6664, 0.6668, 0.5585], ["Ga", 0.8319, 0.9994, 0.5584], ["Ga", 0.6664, 0.1663, 0.5587], ["Ga", 0.8326, 0.4995, 0.5587], ["Ga", 0.0003, 0.8341, 0.5574], ["Ga", 0.0, 0.3325, 0.56], ["N", 0.0, 0.5, 0.5445], ["N", 0.1667, 0.8333, 0.5445], ["N", 0.0, 0.0, 0.5445], ["N", 0.1667, 0.3333, 0.5445], ["N", 0.3333, 0.6667, 0.5445], ["N", 0.3333, 0.1667, 0.5445], ["N", 0.5, 0.5, 0.5445], ["N", 0.6667, 0.8333, 0.5445], ["N", 0.5, 0.0, 0.5445], ["N", 0.6667, 0.3333, 0.5445], ["N", 0.8333, 0.6667, 0.5445], ["N", 0.8333, 0.1667, 0.5445], ["Ga", 0.0, 0.5, 0.5015], ["Ga", 0.1667, 0.8333, 0.5015], ["Ga", 0.0, 0.0, 0.5015], ["Ga", 0.1667, 0.3333, 0.5015], ["Ga", 0.3333, 0.6667, 0.5015], ["Ga", 0.3333, 0.1667, 0.5015], ["Ga", 0.5, 0.5, 0.5015], ["Ga", 0.6667, 0.8333, 0.5015], ["Ga", 0.5, 0.0, 0.5015], ["Ga", 0.6667, 0.3333, 0.5015], ["Ga", 0.8333, 0.6667, 0.5015], ["Ga", 0.8333, 0.1667, 0.5015], ["N", 0.1667, 0.6667, 0.4875], ["N", 0.3333, 1.0, 0.4875], ["N", 0.1667, 0.1667, 0.4875], ["N", 0.3333, 0.5, 0.4875], ["N", 0.5, 0.8333, 0.4875], ["N", 0.5, 0.3333, 0.4875], ["N", 0.6667, 0.6667, 0.4875], ["N", 0.8333, 1.0, 0.4875], ["N", 0.6667, 0.1667, 0.4875], ["N", 0.8333, 0.5, 0.4875], ["N", 0.0, 0.8333, 0.4875], ["N", 1.0, 0.3333, 0.4875], ["Ga", 0.1667, 0.6667, 0.4446], ["Ga", 0.3333, 1.0, 0.4446], ["Ga", 0.1667, 0.1667, 0.4446], ["Ga", 0.3333, 0.5, 0.4446], ["Ga", 0.5, 0.8333, 0.4446], ["Ga", 0.5, 0.3333, 0.4446], ["Ga", 0.6667, 0.6667, 0.4446], ["Ga", 0.8333, 1.0, 0.4446], ["Ga", 0.6667, 0.1667, 0.4446], ["Ga", 0.8333, 0.5, 0.4446], ["Ga", 0.0, 0.8333, 0.4446], ["Ga", 1.0, 0.3333, 0.4446], ["N", 0.0, 0.5, 0.4305], ["N", 0.1667, 0.8333, 0.4305], ["N", 0.0, 0.0, 0.4305], ["N", 0.1667, 0.3333, 0.4305], ["N", 0.3333, 0.6667, 0.4305], ["N", 0.3333, 0.1667, 0.4305], ["N", 0.5, 0.5, 0.4305], ["N", 0.6667, 0.8333, 0.4305], ["N", 0.5, 0.0, 0.4305], ["N", 0.6667, 0.3333, 0.4305], ["N", 0.8333, 0.6667, 0.4305], ["N", 0.8333, 0.1667, 0.4305], ["Ga", 0.0, 0.5, 0.3876], ["Ga", 0.1667, 0.8333, 0.3876], ["Ga", 0.0, 0.0, 0.3876], ["Ga", 0.1667, 0.3333, 0.3876], ["Ga", 0.3333, 0.6667, 0.3876], ["Ga", 0.3333, 0.1667, 0.3876], ["Ga", 0.5, 0.5, 0.3876], ["Ga", 0.6667, 0.8333, 0.3876], ["Ga", 0.5, 0.0, 0.3876], ["Ga", 0.6667, 0.3333, 0.3876], ["Ga", 0.8333, 0.6667, 0.3876], ["Ga", 0.8333, 0.1667, 0.3876], ["N", 0.1667, 0.6667, 0.3735], ["N", 0.3333, 1.0, 0.3735], ["N", 0.1667, 0.1667, 0.3735], ["N", 0.3333, 0.5, 0.3735], ["N", 0.5, 0.8333, 0.3735], ["N", 0.5, 0.3333, 0.3735], ["N", 0.6667, 0.6667, 0.3735], ["N", 0.8333, 1.0, 0.3735], ["N", 0.6667, 0.1667, 0.3735], ["N", 0.8333, 0.5, 0.3735], ["N", 0.0, 0.8333, 0.3735], ["N", 1.0, 0.3333, 0.3735], ["H", 0.3333, 1.0, 0.3512], ["H", 0.1667, 0.1667, 0.3512], ["H", 0.3333, 0.5, 0.3512], ["H", 0.5, 0.8333, 0.3512], ["H", 0.6667, 0.6667, 0.3512], ["H", 0.6667, 0.1667, 0.3512], ["H", 0.8333, 0.5, 0.3512], ["H", 0.0, 0.8333, 0.3512], ["H", 1.0, 0.3333, 0.3512], ["Ga", 0.9961, 0.4979, 0.0003], ["Ga", 0.1702, 0.834, 0.9985], ["Ga", 0.0006, 0.9977, 0.0001], ["Ga", 0.1647, 0.3399, 0.9976], ["Ga", 0.3354, 0.6692, 0.9986], ["Ga", 0.3358, 0.1674, 0.0005], ["Ga", 0.4986, 0.4985, 0.001], ["Ga", 0.6695, 0.8357, 0.9984], ["Ga", 0.4975, 0.9985, 0.9997], ["Ga", 0.6625, 0.3326, 0.0019], ["Ga", 0.8356, 0.6699, 0.0018], ["Ga", 0.826, 0.1664, 0.0028], ["N", 0.1659, 0.6631, 0.0131], ["N", 0.3326, 0.9999, 0.0145], ["N", 0.1673, 0.1723, 0.0119], ["N", 0.3315, 0.5017, 0.0129], ["N", 0.5021, 0.8317, 0.0137], ["N", 0.4998, 0.335, 0.0161], ["N", 0.6663, 0.6687, 0.0134], ["N", 0.8333, 0.0009, 0.0141], ["N", 0.6587, 0.1657, 0.0152], ["N", 0.8306, 0.4998, 0.0147], ["N", 0.0045, 0.832, 0.0148], ["N", 0.9978, 0.3324, 0.0142], ["Ga", 0.167, 0.6667, 0.0562], ["Ga", 0.3333, 0.9998, 0.0567], ["Ga", 0.1671, 0.1681, 0.0558], ["Ga", 0.3326, 0.5004, 0.0563], ["Ga", 0.5005, 0.8329, 0.0565], ["Ga", 0.5, 0.3334, 0.0577], ["Ga", 0.6664, 0.6674, 0.0566], ["Ga", 0.8332, 0.9994, 0.0568], ["Ga", 0.6645, 0.1662, 0.0576], ["Ga", 0.8332, 0.5, 0.0573], ["Ga", 0.0017, 0.8333, 0.057], ["Ga", 0.0007, 0.3337, 0.0569], ["N", 0.0, 0.5, 0.071], ["N", 0.1667, 0.8333, 0.071], ["N", 0.0, 0.0, 0.071], ["N", 0.1667, 0.3333, 0.071], ["N", 0.3333, 0.6667, 0.071], ["N", 0.3333, 0.1667, 0.071], ["N", 0.5, 0.5, 0.071], ["N", 0.6667, 0.8333, 0.071], ["N", 0.5, 0.0, 0.071], ["N", 0.6667, 0.3333, 0.071], ["N", 0.8333, 0.6667, 0.071], ["N", 0.8333, 0.1667, 0.071], ["Ga", 0.0, 0.5, 0.1139], ["Ga", 0.1667, 0.8333, 0.1139], ["Ga", 0.0, 0.0, 0.1139], ["Ga", 0.1667, 0.3333, 0.1139], ["Ga", 0.3333, 0.6667, 0.1139], ["Ga", 0.3333, 0.1667, 0.1139], ["Ga", 0.5, 0.5, 0.1139], ["Ga", 0.6667, 0.8333, 0.1139], ["Ga", 0.5, 0.0, 0.1139], ["Ga", 0.6667, 0.3333, 0.1139], ["Ga", 0.8333, 0.6667, 0.1139], ["Ga", 0.8333, 0.1667, 0.1139], ["N", 0.1667, 0.6667, 0.128], ["N", 0.3333, 1.0, 0.128], ["N", 0.1667, 0.1667, 0.128], ["N", 0.3333, 0.5, 0.128], ["N", 0.5, 0.8333, 0.128], ["N", 0.5, 0.3333, 0.128], ["N", 0.6667, 0.6667, 0.128], ["N", 0.8333, 1.0, 0.128], ["N", 0.6667, 0.1667, 0.128], ["N", 0.8333, 0.5, 0.128], ["N", 0.0, 0.8333, 0.128], ["N", 1.0, 0.3333, 0.128], ["Ga", 0.1667, 0.6667, 0.1709], ["Ga", 0.3333, 1.0, 0.1709], ["Ga", 0.1667, 0.1667, 0.1709], ["Ga", 0.3333, 0.5, 0.1709], ["Ga", 0.5, 0.8333, 0.1709], ["Ga", 0.5, 0.3333, 0.1709], ["Ga", 0.6667, 0.6667, 0.1709], ["Ga", 0.8333, 1.0, 0.1709], ["Ga", 0.6667, 0.1667, 0.1709], ["Ga", 0.8333, 0.5, 0.1709], ["Ga", 0.0, 0.8333, 0.1709], ["Ga", 1.0, 0.3333, 0.1709], ["N", 0.0, 0.5, 0.185], ["N", 0.1667, 0.8333, 0.185], ["N", 0.0, 0.0, 0.185], ["N", 0.1667, 0.3333, 0.185], ["N", 0.3333, 0.6667, 0.185], ["N", 0.3333, 0.1667, 0.185], ["N", 0.5, 0.5, 0.185], ["N", 0.6667, 0.8333, 0.185], ["N", 0.5, 0.0, 0.185], ["N", 0.6667, 0.3333, 0.185], ["N", 0.8333, 0.6667, 0.185], ["N", 0.8333, 0.1667, 0.185], ["Ga", 0.0, 0.5, 0.2279], ["Ga", 0.1667, 0.8333, 0.2279], ["Ga", 0.0, 0.0, 0.2279], ["Ga", 0.1667, 0.3333, 0.2279], ["Ga", 0.3333, 0.6667, 0.2279], ["Ga", 0.3333, 0.1667, 0.2279], ["Ga", 0.5, 0.5, 0.2279], ["Ga", 0.6667, 0.8333, 0.2279], ["Ga", 0.5, 0.0, 0.2279], ["Ga", 0.6667, 0.3333, 0.2279], ["Ga", 0.8333, 0.6667, 0.2279], ["Ga", 0.8333, 0.1667, 0.2279], ["N", 0.1667, 0.6667, 0.2419], ["N", 0.3333, 1.0, 0.2419], ["N", 0.1667, 0.1667, 0.2419], ["N", 0.3333, 0.5, 0.2419], ["N", 0.5, 0.8333, 0.2419], ["N", 0.5, 0.3333, 0.2419], ["N", 0.6667, 0.6667, 0.2419], ["N", 0.8333, 1.0, 0.2419], ["N", 0.6667, 0.1667, 0.2419], ["N", 0.8333, 0.5, 0.2419], ["N", 0.0, 0.8333, 0.2419], ["N", 1.0, 0.3333, 0.2419], ["H", 0.3333, 1.0, 0.2643], ["H", 0.1667, 0.1667, 0.2643], ["H", 0.3333, 0.5, 0.2643], ["H", 0.5, 0.8333, 0.2643], ["H", 0.6667, 0.6667, 0.2643], ["H", 0.6667, 0.1667, 0.2643], ["H", 0.8333, 0.5, 0.2643], ["H", 0.0, 0.8333, 0.2643], ["H", 1.0, 0.3333, 0.2643], ["O", 0.0005, 0.6981, 0.7067], ["O", 0.2943, 0.9633, 0.8542], ["Al", 0.7423, 0.0252, 0.9406], ["O", 0.341, 0.6247, 0.7569], ["Al", 0.9387, 0.2988, 0.8739], ["Al", 0.1562, 0.8223, 0.7263], ["O", 0.8426, 0.5324, 0.909], ["O", 0.9932, 0.015, 0.6523], ["O", 0.6666, 0.0034, 0.9079], ["O", 0.8396, 0.6913, 0.861], ["Al", 0.3597, 0.3331, 0.6759], ["Al", 0.2493, 0.5271, 0.9324], ["Al", 0.8521, 0.8447, 0.6726], ["O", 0.9763, 0.9604, 0.7002], ["O", 0.4805, 0.4648, 0.9615], ["Al", 0.0381, 0.624, 0.7799], ["O", 0.2567, 0.7034, 0.8526], ["Al", 0.7242, 0.5463, 0.8838], ["Al", 0.0437, 0.0282, 0.7916], ["Al", 0.097, 0.5946, 0.8344], ["O", 0.3798, 0.885, 0.8], ["Al", 0.029, 0.0454, 0.93], ["O", 0.3355, 0.2335, 0.8639], ["Al", 0.7416, 0.7017, 0.771], ["Al", 0.0409, 0.3577, 0.7153], ["Al", 0.205, 0.4748, 0.7769], ["O", 0.9646, 0.1224, 0.8084], ["Al", 0.8766, 0.9217, 0.7339], ["O", 0.4499, 0.9912, 0.6568], ["O", 0.387, 0.2815, 0.7548], ["O", 0.7471, 0.7123, 0.7003], ["O", 0.6596, 0.5454, 0.75], ["Si", 0.4973, 0.3363, 0.9486], ["Al", 0.7972, 0.7731, 0.9386], ["O", 0.8274, 0.6557, 0.9607], ["O", 0.6181, 0.2655, 0.7538], ["O", 0.049, 0.9807, 0.8564], ["O", 0.3429, 0.7138, 0.6551], ["Al", 0.5044, 0.324, 0.8493], ["O", 0.3628, 0.873, 0.9107], ["O", 0.2205, 0.1099, 0.8073], ["O", 0.0744, 0.7476, 0.8862], ["O", 0.6246, 0.1209, 0.7021], ["Al", 0.4281, 0.737, 0.8458], ["O", 0.4631, 0.2306, 0.7071], ["O", 0.0349, 0.2227, 0.866], ["Al", 0.8181, 0.6242, 0.724], ["Al", 0.3172, 0.2901, 0.9003], ["Al", 0.7803, 0.3442, 0.772], ["O", 0.6834, 0.7953, 0.6562], ["Si", 0.3235, 0.8365, 0.6688], ["O", 0.5102, 0.9274, 0.7473], ["O", 0.4379, 0.4683, 0.7065], ["O", 0.7099, 0.8566, 0.9571], ["Al", 0.0085, 0.5479, 0.8976], ["Al", 0.2541, 0.8195, 0.8809], ["O", 0.1265, 0.5461, 0.7992], ["Al", 0.9759, 0.8327, 0.8803], ["O", 0.3881, 0.2011, 0.6553], ["Al", 0.7951, 0.1338, 0.6917], ["O", 0.5027, 0.7224, 0.7058], ["O", 0.8898, 0.7246, 0.6527], ["O", 0.7838, 0.9341, 0.8564], ["O", 0.5365, 0.1782, 0.8334], ["Al", 0.3366, 0.2828, 0.7911], ["O", 0.0024, 0.6663, 0.8158], ["O", 0.7832, 0.1805, 0.7633], ["O", 0.8746, 0.3234, 0.7035], ["O", 0.3865, 0.1876, 0.9622], ["O", 0.2077, 0.9858, 0.7394], ["Al", 0.5168, 0.1644, 0.6765], ["O", 0.99, 0.1967, 0.6962], ["O", 0.9902, 0.0654, 0.7571], ["O", 0.6842, 0.3909, 0.8602], ["O", 0.1387, 0.3837, 0.9574], ["O", 0.2192, 0.1879, 0.6995], ["O", 0.9314, 0.128, 0.9326], ["O", 0.9359, 0.8613, 0.8019], ["O", 0.6557, 0.366, 0.9597], ["O", 0.7016, 0.8249, 0.7573], ["Al", 0.0112, 0.6883, 0.6691], ["O", 0.1718, 0.5973, 0.9114], ["O", 0.7736, 0.2018, 0.8572], ["Al", 0.9532, 0.2986, 0.9437], ["O", 0.2924, 0.839, 0.7026], ["O", 0.9537, 0.5155, 0.6576], ["O", 0.0549, 0.3474, 0.7548], ["O", 0.1777, 0.741, 0.7577], ["O", 0.5239, 0.9227, 0.8489], ["O", 0.5015, 0.9595, 0.9607], ["O", 0.4905, 0.339, 0.9131], ["Al", 0.3575, 0.5684, 0.7196], ["Si", 0.3554, 0.8423, 0.945], ["Al", 0.4348, 0.9901, 0.8303], ["O", 0.7914, 0.1773, 0.9637], ["O", 0.9374, 0.3576, 0.9093], ["Al", 0.3574, 0.7986, 0.7676], ["O", 0.342, 0.4676, 0.9079], ["O", 0.4803, 0.3797, 0.8145], ["O", 0.7607, 0.9873, 0.7152], ["Al", 0.6056, 0.8544, 0.7307], ["O", 0.9437, 0.4613, 0.961], ["O", 0.7244, 0.4603, 0.7054], ["Al", 0.6467, 0.9268, 0.8752], ["O", 0.9205, 0.8797, 0.9113], ["O", 0.1891, 0.2831, 0.6566], ["O", 0.7807, 0.1113, 0.6543], ["O", 0.7075, 0.6348, 0.8075], ["Si", 0.0711, 0.1235, 0.6812], ["O", 0.1882, 0.1454, 0.9154], ["O", 0.4944, 0.4981, 0.6555], ["Al", 0.8044, 0.4001, 0.6813], ["Al", 0.2237, 0.0721, 0.8463], ["Al", 0.9428, 0.0686, 0.8468], ["Al", 0.8769, 0.7179, 0.8235], ["Al", 0.578, 0.6396, 0.6828], ["O", 0.2185, 0.8317, 0.9604], ["O", 0.7873, 0.3516, 0.8098], ["O", 0.1733, 0.8158, 0.6535], ["Al", 0.621, 0.1141, 0.7411], ["O", 0.2413, 0.3623, 0.7935], ["O", 0.6668, 0.3005, 0.6563], ["O", 0.5503, 0.5108, 0.8635], ["O", 0.3477, 0.6837, 0.9558], ["O", 0.6731, 0.6393, 0.9117], ["Al", 0.9407, 0.1825, 0.7732], ["O", 0.5135, 0.7345, 0.879], ["O", 0.9908, 0.9492, 0.9624], ["Si", 0.7095, 0.2798, 0.8397], ["O", 0.8946, 0.5128, 0.7593], ["O", 0.8964, 0.7742, 0.7482], ["O", 0.4483, 0.6384, 0.8198], ["Al", 0.5123, 0.5929, 0.8947], ["Al", 0.5424, 0.5574, 0.8243], ["Al", 0.8204, 0.5021, 0.9468], ["O", 0.9933, 0.4757, 0.8608], ["Al", 0.3032, 0.1517, 0.7279], ["Al", 0.5639, 0.3761, 0.7334], ["O", 0.1942, 0.497, 0.7054]]}, "definitions": "The barrier for holes is the channel's valence edge less the insulator's, and that for electrons is the insulator's conduction edge less the channel's. By our own rule, the glass's valence edge passes over one filled level for every 20 anions, which in oxides usually puts it 0.2 to 0.7 eV under the highest, and with nitrogen can put it further. Its conduction edge passes over up to as many empty levels that are spread over fewer than ten atoms.", "notes_on_the_results": {"known_limit": "Against 12 measured cases on GaN and SiC, ten of this method's conduction edges were within about 0.8 eV, as often high as low. MgO's was about 3 eV too low, and that of an oxide of Al and Ti 1.5 eV too high. So a change in the barrier for electrons between insulators was no better than predicting none. "}, "run_times": ["r²SCAN and HSE06 on the channel's crystal (4 atoms): 11 s on 16 vCPUs (Intel Xeon).", "melt, quench and vibrations of the glass with PET-MAD, 6 runs (125 atoms): 2,697 to 4,099 s each on 4 vCPUs (AMD EPYC).", "r²SCAN relaxation of the glass in the DFT code, 6 runs (125 atoms): 99 to 333 s each on 16 vCPUs (AMD EPYC, Intel Xeon).", "levels of the glass in the DFT code, once with HSE06 and twice with dielectric-dependent PBE0, 6 runs (125 atoms): 133 to 356 s each on 16 vCPUs (AMD EPYC, Intel Xeon).", "melt and quench of the insulator on the channel with PET-MAD, 10 runs (307 atoms): 721 to 2,432 s each on 16 vCPUs (AMD EPYC, Intel Xeon).", "r²SCAN relaxation of the stack in the DFT code, 10 runs (397 atoms): 259 to 775 s each on 16 vCPUs (AMD EPYC, Intel Xeon)."]}